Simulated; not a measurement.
{"material": "amorphous SiO₂/largely crystalline HfO₂ with an oxide layer of 75% La and 25% P", "family": "dipole layers between amorphous silica and largely crystalline hafnia", "design": {"dopant": "La", "codopant": "P", "share": 25}, "added_cations_1e14_per_cm2": {"La": 5.44, "P": 1.81}, "method": "Learned potentials made this structure. NEP89 quenched the two films, and PET-MAD relaxed them, and then, with every mass set to 25 u, melted the middle of the stack at 5000 K, held it at 3200 K for 4.5 ps, cooled it to 1400 K in 9 ps and then to 100 K, and relaxed it. r²SCAN at 500 eV (PAW, Γ point, dipole correction) then relaxed it for up to 12 steps, towards 0.12 eV/Å. Atoms tagged 0 stayed where the potentials put them, and those tagged 2 moved as one body. The undoped stacks' and crystalline oxides' values were calculated beforehand in the DFT code, with the same PAW files. A threshold shift is the vacuum step of a blank, which is the same stack with a layer of HfO₂, less this stack's. In trials with P alone, no chain of bonds joined the silica to the hafnia in 3 of 16 cells. The shift of such a cell is that of two separate faces with the oxide between them, and not of a bonded gate stack.", "check_against_measurements": "This method missed its check: for six elements, differences between mean shifts were 0.32 V off, where 0.25 was allowed and predicting no change gives 0.44. That supports a large change's direction, and not its size. The other quantities are unchecked. No measured shift was compared for P.", "limits": "There is no silicon channel, gate metal or fixed charge, and the layer was put at the interface by hand. The potentials have no explicit long-range electrostatics. PET-MAD's energies favour large dipoles more than r²SCAN's do, so it probably exaggerates differences between layers. The slab's free faces can set its gap. The melt's height is fixed by an assumed volume for each oxide, which the added thickness mostly repeats.", "note": "This is one small glass. Its step scatters from glass to glass by 0.6 to 1.2 V, depending on the layer, so only the mean of many is a prediction. A state's shares are as the DFT code divides it among the atoms, and another division would give other shares.", "zero_of_the_shifts": "The blank only adds HfO₂ to HfO₂, which should shift nothing, yet its vacuum step lies 0.26 ± 0.05 V from that of the stack with no layer, for an unknown cause. So the zero of these shifts is unsure by about that much, and those from the blank were mostly more negative than the measured ones.", "threshold_shift_of_all_cells_V": {"mean": -0.515, "standard_error": 0.074, "cells": 128, "mean_from_the_stack_with_no_layer": -0.25}, "r2SCAN": {"vacuum_step_hafnia_less_silica_eV": -0.061, "slab_gap_eV": 3.904, "highest_filled_state_shares": {"O": 0.95, "Si": 0.0, "Hf": 0.04, "P": 0.0, "La": 0.0}, "lowest_empty_state_shares": {"O": 0.3, "Si": 0.03, "Hf": 0.04, "P": 0.0, "La": 0.62}, "threshold_shift_V": -0.955, "largest_force_left_eV_per_angstrom": 0.108, "dopants": {"La": {"effective_coordination_number": 5.25, "oxygen_bond_angstrom": 2.42, "share_of_its_oxygens_on_Si": 0.31, "share_of_its_oxygens_on_Hf": 0.58}, "P": {"effective_coordination_number": 3.99, "oxygen_bond_angstrom": 1.54, "share_of_its_oxygens_on_Si": 0.0, "share_of_its_oxygens_on_Hf": 0.38}}, "Si_O_Si_bridges": 44, "oxygens_on_one_Si": 8, "O_O_bonds": 0}, "structure_from_the_learned_potentials": {"cell_angstrom": [10.5, 10.5, 30.0], "elements": "O Si O O O Si Si Si Si O O Si O O O O Si O O O O O O Si O Si O O O O O Si O O O O Si O O Si O O Si O Si Si O O O Si Si Si Si O Si Si O Si O O O Si Si O O O O O O O O O O Hf O O O Hf Hf Hf O O O Hf O O O O Hf Hf Hf Hf O Hf Hf O O O O O Hf Hf O O O Hf Hf Hf O O O O O O O Hf O O O O O O O Hf O O Hf Hf Hf O O Hf O O O O Hf O O O O O O Hf P La O O O La La O La O P La O O O O O O O La O O", "tags": "1001110111111100000110001101011101111010101110000101000111010000011100012222111221212111111121221122212122212222111211122112121221112211221122121111111111111111111111", "positions_angstrom": [[3.168, 8.462, 11.996], [4.524, 10.298, 5.991], [1.972, 4.996, 6.537], [3.301, 0.254, 9.735], [1.386, 6.375, 12.299], [7.128, 9.849, 13.506], [3.104, 3.962, 7.107], [2.4, 5.731, 16.163], [4.787, 8.488, 11.73], [0.833, 8.29, 10.639], [8.007, 3.092, 13.603], [1.578, 7.99, 12.071], [1.798, 2.304, 10.446], [10.493, 4.165, 10.415], [4.598, 0.019, 7.629], [3.506, 0.895, 5.328], [0.924, 6.164, 7.002], [7.426, 4.479, 6.384], [9.435, 8.549, 8.701], [5.349, 6.536, 20.728], [5.685, 9.444, 12.731], [1.912, 10.171, 6.932], [0.801, 6.593, 8.571], [9.848, 1.529, 6.335], [1.204, 3.696, 12.672], [7.342, 3.568, 12.24], [3.828, 8.836, 5.767], [10.045, 1.815, 11.704], [4.62, 3.964, 6.44], [7.4, 2.226, 11.273], [4.702, 5.313, 10.529], [10.398, 7.532, 9.539], [3.237, 8.404, 8.285], [8.202, 0.006, 12.454], [5.933, 4.306, 12.621], [3.506, 5.036, 12.928], [3.276, 1.599, 10.644], [7.57, 10.186, 7.584], [9.259, 8.685, 16.929], [2.565, 8.672, 6.811], [0.918, 8.793, 13.308], [9.697, 3.078, 6.742], [8.574, 1.095, 11.314], [5.258, 6.983, 12.35], [4.85, 5.393, 12.113], [2.15, 1.126, 6.211], [9.974, 0.565, 7.648], [9.91, 5.659, 6.618], [6.497, 2.114, 6.971], [4.649, 4.147, 9.432], [7.138, 0.727, 6.401], [0.628, 3.006, 11.286], [8.919, 4.444, 7.09], [8.658, 4.427, 8.708], [4.135, 9.626, 8.914], [9.114, 4.962, 10.155], [5.03, 8.892, 10.145], [1.91, 5.103, 13.178], [6.092, 4.233, 8.586], [3.364, 1.199, 12.182], [2.488, 2.455, 7.107], [8.942, 10.105, 8.466], [6.124, 3.7, 7.043], [1.508, 7.546, 6.328], [8.492, 1.073, 5.556], [8.094, 4.686, 11.358], [8.711, 0.312, 9.916], [9.35, 6.548, 10.266], [3.309, 4.565, 8.572], [6.03, 0.002, 5.455], [0.724, 1.404, 5.478], [4.399, 2.68, 10.093], [3.649, 2.683, 22.854], [5.399, 3.8, 23.136], [0.152, 5.21, 22.654], [5.392, 5.171, 24.604], [4.336, 1.794, 16.639], [7.131, 10.321, 20.563], [6.982, 5.238, 20.455], [7.152, 1.217, 24.245], [7.149, 10.46, 22.663], [8.203, 1.37, 17.14], [1.898, 10.42, 24.617], [8.735, 2.897, 19.14], [7.146, 7.934, 22.846], [3.845, 6.403, 18.695], [1.956, 9.274, 21.079], [2.188, 1.254, 20.277], [1.95, 7.651, 18.792], [3.705, 10.412, 20.466], [0.037, 5.503, 20.481], [1.73, 2.942, 19.175], [3.637, 5.211, 22.654], [8.382, 1.898, 15.147], [8.902, 3.798, 23.138], [8.896, 5.173, 24.606], [3.576, 9.017, 18.993], [6.796, 6.489, 18.621], [8.904, 10.421, 24.615], [5.399, 10.421, 24.618], [5.396, 9.051, 23.146], [3.673, 5.227, 20.557], [3.646, 10.459, 22.662], [5.377, 9.162, 21.028], [0.151, 2.684, 22.856], [3.642, 6.462, 24.239], [1.899, 3.801, 23.142], [0.386, 10.443, 20.518], [0.151, 10.461, 22.658], [0.145, 7.935, 22.849], [5.403, 2.364, 24.665], [1.891, 7.614, 24.669], [8.665, 6.504, 20.434], [1.944, 6.474, 20.46], [5.389, 4.066, 21.092], [3.65, 1.214, 24.245], [1.717, 7.114, 16.752], [7.197, 9.046, 18.965], [7.911, 1.512, 20.184], [1.902, 2.363, 24.672], [5.397, 7.611, 24.667], [9.039, 9.524, 20.929], [0.024, 4.092, 18.995], [7.144, 6.464, 24.234], [2.527, 0.105, 15.76], [7.142, 5.21, 22.65], [5.319, 7.814, 19.158], [8.897, 9.052, 23.142], [0.151, 1.212, 24.246], [3.981, 5.927, 15.753], [3.611, 3.652, 19.249], [8.607, 7.47, 18.541], [7.153, 2.685, 22.851], [8.892, 7.614, 24.666], [10.059, 0.992, 14.889], [1.775, 4.018, 20.989], [1.895, 9.052, 23.142], [3.644, 7.934, 22.855], [7.07, 3.931, 18.829], [8.639, 5.766, 14.595], [1.896, 5.172, 24.616], [8.9, 2.364, 24.672], [0.037, 6.918, 18.947], [0.145, 6.466, 24.239], [2.875, 1.566, 16.188], [10.025, 7.584, 15.108], [6.728, 5.076, 16.006], [2.372, 4.487, 17.16], [10.397, 1.487, 19.188], [10.466, 0.22, 17.158], [6.071, 0.14, 17.27], [8.89, 6.052, 16.982], [4.828, 4.276, 17.444], [1.946, 1.802, 17.414], [8.274, 5.096, 15.933], [1.645, 0.713, 13.569], [7.704, 8.514, 14.198], [6.91, 0.48, 14.689], [5.537, 8.425, 16.936], [1.543, 5.495, 14.718], [2.521, 2.43, 14.989], [8.842, 3.697, 16.152], [8.84, 3.998, 20.932], [5.863, 7.172, 15.164], [5.361, 0.636, 19.473], [0.795, 9.408, 18.824]]}, "structure_after_r2SCAN": {"cell_angstrom": [10.5, 10.5, 30.0], "elements": "O Si O O O Si Si Si Si O O Si O O O O Si O O O O O O Si O Si O O O O O Si O O O O Si O O Si O O Si O Si Si O O O Si Si Si Si O Si Si O Si O O O Si Si O O O O O O O O O O Hf O O O Hf Hf Hf O O O Hf O O O O Hf Hf Hf Hf O Hf Hf O O O O O Hf Hf O O O Hf Hf Hf O O O O O O O Hf O O O O O O O Hf O O Hf Hf Hf O O Hf O O O O Hf O O O O O O Hf P La O O O La La O La O P La O O O O O O O La O O", "tags": "1001110111111100000110001101011101111010101110000101000111010000011100012222111221212111111121221122212122212222111211122112121221112211221122121111111111111111111111", "positions_angstrom": [[3.21, 8.533, 11.926], [4.524, 10.298, 5.991], [1.972, 4.996, 6.537], [3.29, 0.257, 9.701], [1.525, 6.365, 12.043], [7.216, 9.807, 13.442], [3.104, 3.962, 7.107], [2.555, 5.787, 15.891], [4.833, 8.513, 11.699], [0.867, 8.357, 10.566], [7.973, 2.946, 13.564], [1.649, 7.99, 11.964], [1.837, 2.21, 10.541], [10.618, 4.149, 10.245], [4.598, 0.019, 7.629], [3.506, 0.895, 5.328], [0.924, 6.164, 7.002], [7.426, 4.479, 6.384], [9.435, 8.549, 8.701], [5.496, 6.179, 20.558], [5.76, 9.433, 12.689], [1.912, 10.171, 6.932], [0.801, 6.593, 8.571], [9.848, 1.529, 6.335], [1.163, 3.744, 12.596], [7.392, 3.541, 12.217], [3.828, 8.836, 5.767], [10.004, 1.877, 11.61], [4.62, 3.964, 6.44], [7.358, 2.244, 11.184], [4.753, 5.347, 10.47], [10.41, 7.546, 9.534], [3.237, 8.404, 8.285], [8.237, 0.049, 12.403], [6.032, 4.38, 12.555], [3.542, 4.915, 12.784], [3.353, 1.576, 10.646], [7.57, 10.186, 7.584], [9.389, 8.516, 16.81], [2.565, 8.672, 6.811], [0.967, 8.721, 13.223], [9.697, 3.078, 6.742], [8.552, 1.138, 11.26], [5.25, 6.992, 12.303], [4.89, 5.399, 12.054], [2.15, 1.126, 6.211], [9.974, 0.565, 7.648], [9.91, 5.659, 6.618], [6.497, 2.114, 6.971], [4.657, 4.154, 9.417], [7.138, 0.727, 6.401], [0.638, 3.01, 11.225], [8.919, 4.444, 7.09], [8.658, 4.427, 8.708], [4.135, 9.626, 8.914], [9.207, 4.94, 10.137], [5.074, 8.911, 10.107], [1.956, 5.12, 13.002], [6.092, 4.233, 8.586], [3.576, 1.152, 12.148], [2.488, 2.455, 7.107], [8.942, 10.105, 8.466], [6.124, 3.7, 7.043], [1.508, 7.546, 6.328], [8.492, 1.073, 5.556], [8.294, 4.6, 11.4], [8.696, 0.319, 9.887], [9.402, 6.535, 10.28], [3.309, 4.565, 8.572], [6.03, 0.002, 5.455], [0.724, 1.404, 5.478], [4.412, 2.686, 10.055], [3.799, 2.3, 22.698], [5.549, 3.416, 22.98], [0.302, 4.826, 22.498], [5.543, 4.787, 24.448], [4.484, 1.551, 16.492], [7.28, 10.007, 20.439], [7.138, 4.875, 20.292], [7.302, 0.833, 24.089], [7.3, 10.076, 22.507], [8.459, 1.264, 17.048], [2.048, 10.037, 24.461], [8.887, 2.57, 18.916], [7.297, 7.55, 22.69], [3.995, 6.128, 18.526], [2.089, 8.857, 20.897], [2.334, 0.868, 20.218], [2.096, 7.367, 18.712], [3.867, 10.052, 20.348], [0.16, 5.162, 20.322], [1.849, 2.544, 19.179], [3.788, 4.827, 22.498], [8.554, 1.764, 15.069], [9.053, 3.415, 22.982], [9.046, 4.79, 24.45], [3.742, 8.721, 18.843], [6.971, 6.223, 18.475], [9.055, 10.037, 24.459], [5.55, 10.038, 24.462], [5.547, 8.668, 22.99], [3.834, 4.891, 20.392], [3.796, 10.076, 22.506], [5.532, 8.794, 20.871], [0.302, 2.3, 22.7], [3.793, 6.078, 24.083], [2.05, 3.417, 22.986], [0.524, 10.073, 20.375], [0.301, 10.078, 22.502], [0.296, 7.552, 22.693], [5.553, 1.98, 24.509], [2.042, 7.23, 24.513], [8.811, 6.165, 20.281], [2.09, 6.085, 20.308], [5.527, 3.693, 20.911], [3.801, 0.831, 24.089], [1.857, 7.069, 16.625], [7.34, 8.773, 18.835], [8.065, 1.162, 19.947], [2.052, 1.98, 24.516], [5.547, 7.228, 24.511], [9.182, 9.148, 20.758], [0.195, 3.75, 18.839], [7.294, 6.08, 24.078], [2.6, -0.06, 15.625], [7.292, 4.826, 22.494], [5.484, 7.51, 19.018], [9.048, 8.668, 22.986], [0.302, 0.829, 24.09], [4.102, 6.027, 15.418], [3.659, 3.411, 18.994], [8.768, 7.221, 18.432], [7.304, 2.301, 22.695], [9.043, 7.23, 24.51], [10.212, 0.857, 14.746], [1.933, 3.641, 20.881], [2.045, 8.668, 22.986], [3.795, 7.551, 22.699], [7.248, 3.638, 18.649], [8.668, 5.651, 14.4], [2.046, 4.788, 24.46], [9.051, 1.981, 24.516], [0.189, 6.606, 18.809], [0.296, 6.082, 24.083], [3.019, 1.383, 16.049], [10.074, 7.467, 14.943], [6.85, 4.852, 15.858], [2.586, 4.446, 16.733], [10.579, 1.149, 19.076], [10.719, -0.027, 17.005], [6.26, -0.049, 17.211], [8.991, 5.928, 16.77], [4.823, 4.133, 17.156], [2.107, 1.667, 17.274], [8.384, 4.944, 15.744], [1.763, 0.633, 13.432], [7.852, 8.44, 13.995], [7.035, 0.353, 14.694], [5.742, 8.272, 16.802], [1.594, 5.614, 14.503], [2.695, 2.258, 14.849], [9.051, 3.591, 15.942], [8.992, 3.65, 20.771], [6.102, 7.041, 15.023], [5.491, 0.34, 19.406], [0.934, 9.109, 18.67]]}, "run_times": ["melt and quench of 2 cells with the learned potential PET-MAD, 64 runs (166 atoms): 2,518 to 6,995 s each on 4 vCPUs (AMD EPYC, Intel Xeon).", "r²SCAN relaxation, 128 runs (166 atoms): 120 to 967 s each on 16 vCPUs (AMD EPYC, Intel Xeon).", "HSE06 single point, 4 runs (166 atoms): 465 to 1,938 s each on 16 vCPUs (AMD EPYC, Intel Xeon)."]}